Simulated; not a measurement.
{"formula": "C20H22B2N2O14", "space_group": "P-1", "property": "spin–orbit splittings at the band edges", "method": {"name": "r²SCAN with spin–orbit coupling", "program": "dft", "known_error": "In our tests on 11 semiconductors with no atom heavier than tellurium, r²SCAN's split-off energies were typically 5% under the measured ones (in Carrier and Wei, arXiv:cond-mat/0403409), while its gaps are usually too narrow, and its spin splittings have had only one test against measurement (Sakano et al., arXiv:1205.3005)."}, "notes": ["The bands, and so the gap, were made self-consistent with spin–orbit coupling, with no atom moved.", "The crystal has an inversion, which with time reversal keeps every level twofold, so no band's spins are split.", "Coordinates of k are in the reciprocal axes of the conventional cell.", "The remaining notes are on the crystal's structure and ground state.", "In a crystal of molecules, the gap in r²SCAN+rVV10 was typically 35 to 45% narrower than by G₀W₀ in our tests."], "structure": {"cell": {"a": 3.545, "b": 10.158, "c": 15.127, "alpha": 103.14, "beta": 90.65, "gamma": 99.06}, "sites": [["C", "2i", 0.0014, 0.0345, 0.3202], ["C", "2i", 0.0167, 0.6304, 0.0495], ["C", "2i", 0.0527, 0.3071, 0.4037], ["C", "2i", 0.0913, 0.7435, 0.6845], ["C", "2i", 0.1126, 0.399, 0.0414], ["C", "2i", 0.129, 0.5352, 0.0933], ["C", "2i", 0.1494, 0.0807, 0.4087], ["C", "2i", 0.1756, 0.2188, 0.4526], ["C", "2i", 0.2245, 0.2762, 0.0702], ["C", "2i", 0.2551, 0.5945, 0.1929], ["H", "2i", 0.0281, 0.0712, 0.7177], ["H", "2i", 0.0324, 0.7345, 0.089], ["H", "2i", 0.0672, 0.4152, 0.4339], ["H", "2i", 0.1922, 0.6813, 0.7258], ["H", "2i", 0.2455, 0.9173, 0.79], ["H", "2i", 0.2445, 0.0076, 0.4423], ["H", "2i", 0.3875, 0.3969, 0.191], ["H", "2i", 0.3742, 0.0517, 0.0875], ["H", "2i", 0.4098, 0.4366, 0.6556], ["H", "2i", 0.3865, 0.065, 0.9213], ["H", "2i", 0.4073, 0.7677, 0.3404], ["B", "2i", 0.3334, 0.2765, 0.5547], ["O", "2i", 0.1729, 0.163, 0.0169], ["O", "2i", 0.228, 0.7147, 0.2278], ["O", "2i", 0.2974, 0.4079, 0.5932], ["O", "2i", 0.3792, 0.2911, 0.1505], ["O", "2i", 0.3884, 0.5167, 0.2375], ["O", "2i", 0.4901, -0.0021, 0.1229], ["O", "2i", 0.4962, 0.1923, 0.596], ["N", "2i", 0.1146, 0.8771, 0.7237]], "relaxed_in": "r²SCAN+rVV10", "starting_structure": "a measured one from the Crystallography Open Database"}, "values": {"r²SCAN_gap_without_the_coupling_eV": 2.93, "r²SCAN_gap_with_the_coupling_eV": 2.93, "valence_top_at": "Γ", "conduction_bottom_at": "zone-boundary point k = (0.5, −0.5, 0)", "valence_spin_splitting_meV": 0, "valence_spin_splitting_coefficient_α_eV_Å": 0, "conduction_spin_splitting_meV": 0, "conduction_spin_splitting_coefficient_α_eV_Å": 0}, "ground_state": {"method": "r²SCAN+rVV10", "program": "dft", "energy_above_hull_meV_per_atom": 185, "magnetic_order": "none"}, "notes_on_the_results": {"notes": ["Without the coupling, neither edge is a threefold level that lies clear of the other bands, so no split-off energy is given.", "The remaining notes are on the crystal's structure and ground state.", "Its volume ends 5% smaller than in the measured structure from which it began. The calculation leaves out thermal and zero-point expansion."]}, "run_times": {"this_property": ["r²SCAN single point, 2 runs (60 atoms): 5 s (20 k-points) and 12 s (84 k-points) on 16 vCPUs (AMD EPYC).", "r²SCAN single point with band energies, 2 runs (60 atoms, 20 k-points): 7 s (bands at 21 k-points) and 14 s (bands at 69 k-points) on 16 vCPUs (AMD EPYC).", "r²SCAN+SOC single point with band energies (60 atoms, 20 k-points, with a search for the band edges over many further k-points): 19 s on 16 vCPUs (AMD EPYC).", "Together these used 15 vCPU-minutes."]}}